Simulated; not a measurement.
{"formula": "ZrVTe4", "space_group": "C2/m", "property": "altermagnetism and spin splitting", "method": {"name": "r²SCAN+rVV10", "program": "dft", "known_error": "Its classing of a given order agreed with a second analysis for all 137 antiferromagnets in our tests, so it is as sure as the calculated order and structure."}, "notes": ["The values leave out spin–orbit coupling.", "The remaining notes are on the crystal's structure and ground state.", "r²SCAN+rVV10 can give a metal moments that are too large, or that the real one lacks, and can choose the wrong order."], "caution": "The crystal's structure or ground state is in some doubt; see the notes after the results.", "values": {"is_altermagnet": false, "largest_spin_moment_within_a_sphere_μB": 1.75}, "structure": {"cell": {"a": 14.962, "b": 3.826, "c": 6.663, "beta": 116.46}, "sites": [["Zr", "2a", 0, 0, 0], ["V", "2d", 0, 0.5, 0.5], ["Te", "4i", 0.1275, 0, 0.7806], ["Te", "4i", 0.3672, 0, 0.691]], "relaxed_in": "r²SCAN+rVV10", "starting_structure": "a calculated one from the Alexandria database"}, "ground_state": {"method": "r²SCAN+rVV10", "program": "dft", "energy_above_hull_meV_per_atom": 80, "magnetic_order": "antiferromagnetic", "kind_of_order_is_decided_in_this_method": false}, "notes_on_the_results": {"notes": ["In the calculated order, spins are parallel out to 7.68 Å, and opposed in half of the V–V pairs at 7.72 Å and in half at 9.43 Å. The real crystal's pattern can be another.", "It isn't an altermagnet, since a translation takes one spin's atoms to the other's, which makes the two spins' bands the same at every k-point. None of the orders that were searched is one.", "The remaining notes are on the crystal's structure and ground state.", "The magnetic order is undecided, since the lowest states are too close to rank with confidence."]}}